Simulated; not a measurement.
{"formula": "Y4PdAu3", "space_group": "Pmm2", "property": "relaxed structure and formation energy", "method": {"name": "r²SCAN", "program": "our DFT code", "known_error": "On alloys and other crystals with few anions or none in our tests, it missed measured formation enthalpies by 0.05 eV per atom and volumes by 1.5% on average. Its competing phases and elements may have used any of our builds. Put on one zero, their energies agreed within 0.13 meV per atom in nine of ten, but about one magnetic run in fifty ended in another state."}, "notes": ["A learned potential took the relaxation's first steps, and DFT finished it. No distortion of lower symmetry was looked for, except any that an order of spins or orbitals brings, so the crystal may be unstable against one.", "The values with spin–orbit coupling rest on a further run, with no atom moved. All the others leave it out. In our tests on six compounds, our DFT code and VASP differed by 0.01 eV per atom on average in the coupling's effect on the formation energy.", "The hull is built from a list of measured and predicted phases of these elements, in the same method. Most of those were relaxed by a learned potential and then loosely by DFT, which in a few left the potential's cell as it was.", "In our tests the cohesive energies of 22 transition metals missed by 0.4 eV per atom on average, and a compound carries its elements' errors in proportion.", "The states at the Fermi level are averaged over about 0.1 eV.", "A label such as Y1 counts that element's sites, in the structure's order.", "The formation energy is relative to hcp Y (ferromagnetic in r²SCAN, unlike the real metal; the moments lower that metal by about 40 meV per Y atom), fcc Pd (ferromagnetic in r²SCAN, unlike the real metal; the moments lower that metal by about 10 meV per Pd atom) and fcc Au.", "Our list of phases has no other structure of this formula, so none was compared."], "structure": {"cell": {"a": 3.755, "b": 4.638, "c": 10.779}, "sites": [["Y", "1a", 0, 0, 0], ["Y", "1b", 0, 0.5, 0.2829], ["Y", "1c", 0.5, 0, 0.5106], ["Y", "1d", 0.5, 0.5, 0.7796], ["Pd", "1a", 0, 0, 0.729], ["Au", "1b", 0, 0.5, 0.5595], ["Au", "1c", 0.5, 0, 0.2318], ["Au", "1d", 0.5, 0.5, 0.0554]], "relaxed_in": "r²SCAN", "before_relaxation": {"source": "a calculated one from the Alexandria database", "space_group": "Pmm2", "cell": {"a": 3.758, "b": 4.681, "c": 10.84}, "sites": [["Y", "1a", 0, 0, 0], ["Y", "1b", 0, 0.5, 0.2841], ["Y", "1c", 0.5, 0, 0.511], ["Y", "1d", 0.5, 0.5, 0.7813], ["Pd", "1a", 0, 0, 0.7302], ["Au", "1b", 0, 0.5, 0.5599], ["Au", "1c", 0.5, 0, 0.2326], ["Au", "1d", 0.5, 0.5, 0.0562]]}}, "values": {"formation_energy_eV_per_atom": -0.951, "energy_above_hull_meV_per_atom": 0, "cohesive_energy_eV_per_atom": 4.81, "band_gap_eV": 0.0, "states_at_fermi_level_per_eV_per_atom": 0.64, "unenhanced_sommerfeld_coefficient_mJ_per_K2_per_mol_of_atoms": 1.52, "density_g_per_cm3": 9.31, "volume_Å3_per_atom": 23.46, "magnetic_order": "none", "formation_energy_with_spin_orbit_eV_per_atom": -0.98, "band_gap_with_spin_orbit_eV": 0.0, "states_at_fermi_level_with_spin_orbit_per_eV_per_atom": 0.64, "dimensions_of_bonding": 3, "is_polar": true, "nearest_neighbours_Å": {"Y–Pd": 2.92, "Pd–Au": 2.95, "Y–Au": 2.97}, "neighbours": {"Y1": "1 Pd at 2.92 Å and 6 Au (4 at 3.04 and 2 at 3.13 Å)", "Y2": "7 Au (1 at 2.98, 4 at 3.03 and 2 at 3.09 Å)", "Y3": "5 Au (1 at 3.01 and 4 at 3.03 Å) and 2 Pd at 3.01 Å", "Y4": "3 Au (1 at 2.97 and 2 at 3.03 Å) and 4 Pd at 3.03 Å", "Pd": "7 Y (1 at 2.92, 2 at 3.01 and 4 at 3.03 Å) and 2 Au at 2.95 Å", "Au1": "2 Pd at 2.95 Å and 7 Y (1 at 2.98 and 6 at 3.03 Å)", "Au2 and Au3": "2 Au at 3.00 Å and 7 Y at 2.97 to 3.13 Å"}, "shortest_distances_of_other_pairs_Å": {"Y–Y": 3.71, "Pd–Pd": 3.76}, "lowest_mixture_of_other_formulas": [{"formula": "YAu", "space_group": "Cmcm", "share_of_atoms": 0.5, "formation_energy_eV_per_atom": -0.957, "structure_is_from": "the Materials Project"}, {"formula": "Y2PdAu", "space_group": "P2_1/m", "share_of_atoms": 0.5, "formation_energy_eV_per_atom": -0.942, "structure_is_from": "Alexandria"}], "energy_above_that_mixture_meV_per_atom": -1}, "notes_on_the_results": {"notes": ["The relaxed crystal is itself among the listed phases, one from Alexandria.", "No lower state came from starting with parallel spins."]}, "run_times": {"relaxation_and_ground_state": ["The learned potential PET-MAD, first guess at the structure, which DFT may not use (8 atoms): 12 s on 4 vCPUs (Intel Xeon).", "Our DFT code, r²SCAN single point, 5 runs (8 atoms): from 15 s (160 k-points, light settings) to 31 s (480 k-points) on 4 vCPUs (AMD EPYC), summing to 2.0 min.", "Our DFT code, r²SCAN relaxation (8 atoms, 210 k-points, 4 steps): 13 s on 16 vCPUs (AMD EPYC).", "Our DFT code, r²SCAN single point with band energies (8 atoms, 252 k-points, bands at 224 k-points): 12 s on 16 vCPUs (AMD EPYC).", "Our DFT code, r²SCAN single point with density of states (8 atoms, 120 k-points, 960-point k-mesh for the density of states): 11 s on 16 vCPUs (AMD EPYC).", "Our DFT code, r²SCAN+SOC single point with density of states (8 atoms, 120 k-points, 960-point k-mesh for the density of states): 33 s on 16 vCPUs (AMD EPYC).", "Together these used 27 vCPU-minutes."]}}